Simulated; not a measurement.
{"formula": "Nb3RuIr2", "space_group": "Cmmm", "property": "relaxed structure and formation energy", "method": {"name": "r²SCAN", "program": "dft", "known_error": "On alloys and other crystals with few anions or none in our tests, it missed measured formation enthalpies by 0.05 eV per atom and volumes by 1.5% on average. Its competing phases and elements may have used any of our builds. Put on one zero, their energies agreed within 0.13 meV per atom in nine of ten, but about one magnetic run in fifty ended in another state."}, "notes": ["A learned potential took the relaxation's first steps, and DFT finished it. No distortion of lower symmetry was looked for, except any that an order of spins or orbitals brings, so the crystal may be unstable against one.", "The values with spin–orbit coupling rest on a further run, with no atom moved. All the others leave it out.", "The hull is built from a list of measured and predicted phases of these elements, in the same method. Most of those were relaxed by a learned potential and then loosely by DFT, which in a few left the potential's cell as it was.", "In our tests the cohesive energies of 22 transition metals missed by 0.4 eV per atom on average, and a compound carries its elements' errors in proportion.", "The states at the Fermi level are averaged over about 0.1 eV.", "A label such as Nb1 counts that element's sites, in the structure's order.", "The formation energy is relative to bcc Nb, hcp Ru and fcc Ir.", "Our list of phases has no other structure of this formula, so none was compared."], "structure": {"cell": {"a": 4.103, "b": 12.307, "c": 3.763}, "sites": [["Nb", "2a", 0, 0, 0], ["Nb", "4i", 0, 0.3342, 0], ["Ru", "2c", 0.5, 0, 0.5], ["Ir", "4j", 0, 0.1681, 0.5]], "relaxed_in": "r²SCAN", "before_relaxation": {"source": "a calculated one from the Alexandria database", "space_group": "Cmmm", "cell": {"a": 4.113, "b": 12.338, "c": 3.816}, "sites": [["Nb", "2a", 0, 0, 0], ["Nb", "4i", 0, 0.3339, 0], ["Ru", "2c", 0.5, 0, 0.5], ["Ir", "4j", 0, 0.1681, 0.5]]}}, "values": {"formation_energy_eV_per_atom": -0.445, "energy_above_hull_meV_per_atom": 66, "cohesive_energy_eV_per_atom": 7.08, "band_gap_eV": 0.0, "states_at_fermi_level_per_eV_per_atom": 0.85, "unenhanced_sommerfeld_coefficient_mJ_per_K2_per_mol_of_atoms": 2.01, "density_g_per_cm3": 13.36, "volume_Å3_per_atom": 15.84, "magnetic_order": "none", "formation_energy_with_spin_orbit_eV_per_atom": -0.444, "band_gap_with_spin_orbit_eV": 0.0, "states_at_fermi_level_with_spin_orbit_per_eV_per_atom": 0.87, "dimensions_of_bonding": 3, "is_polar": false, "nearest_neighbours_Å": {"Nb–Ir": 2.78, "Nb–Ru": 2.78}, "neighbours": {"Nb1": "4 Ru at 2.78 Å, 4 Ir at 2.80 Å and 4 Nb at 2.89 Å [cuboctahedron]", "Nb2": "2 Ru at 2.78 Å, 6 Ir at 2.78 Å and 4 Nb (2 at 2.89 and 2 at 2.92 Å) [cuboctahedron]", "Ru": "8 Nb at 2.78 Å and 4 Ir at 2.91 Å [cuboctahedron]", "Ir": "8 Nb (6 at 2.78 and 2 at 2.80 Å), 2 Ir at 2.88 Å and 2 Ru at 2.91 Å [cuboctahedron]"}, "shortest_distances_of_other_pairs_Å": {"Ru–Ru": 3.76}, "lowest_mixture_of_other_formulas": [{"formula": "Nb2RuIr3", "space_group": "Cmmm", "share_of_atoms": 0.474, "formation_energy_eV_per_atom": -0.595, "structure_is_from": "Alexandria"}, {"formula": "Nb3Ir", "space_group": "Pm-3n", "share_of_atoms": 0.386, "formation_energy_eV_per_atom": -0.487, "structure_is_from": "the Materials Project"}, {"formula": "Nb3Ru5", "space_group": "Pbam", "share_of_atoms": 0.14, "formation_energy_eV_per_atom": -0.292, "structure_is_from": "our own calculations"}], "energy_above_that_mixture_meV_per_atom": 66}, "notes_on_the_results": {"notes": ["No lower state came from starting with parallel or opposed spins."]}, "run_times": {"relaxation_and_ground_state": ["The learned potential PET-MAD, first guess at the structure, which DFT may not use (6 atoms): 10 s on 4 vCPUs (AMD EPYC).", "r²SCAN single point, 20 runs: from 6 s (6 atoms, 336 k-points, light settings) to 26 s (12 atoms, 168 k-points, spin-polarised, light settings) on 4 vCPUs (AMD EPYC), summing to 4.2 min.", "r²SCAN relaxation (6 atoms, 378 k-points, 5 steps): 14 s on 4 vCPUs (AMD EPYC).", "r²SCAN relaxation (6 atoms, 864 k-points, 4 steps): 11 s on 16 vCPUs (AMD EPYC).", "r²SCAN single point with band energies (6 atoms, 480 k-points, bands at 358 k-points): 9 s on 16 vCPUs (AMD EPYC).", "r²SCAN single point with density of states (6 atoms, 192 k-points, 1,536-point k-mesh for the density of states): 12 s on 4 vCPUs (AMD EPYC).", "r²SCAN+SOC single point with density of states (6 atoms, 192 k-points, 1,536-point k-mesh for the density of states): 17 s on 16 vCPUs (AMD EPYC).", "Together these used 29 vCPU-minutes."]}}